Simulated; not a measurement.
{"film": "amorphous In–Ga–Zn oxide (In:Ga:Zn = 3:1:2)", "defect": "one added H", "method": "Plane-wave PAW DFT in VASP 6.6.1, with the potentials In_d, Ga_d_GW, Zn, O and H, at 450 eV, in a periodic amorphous cell of about 72 metal atoms, made self-consistent at the one k-point (¼, ¼, ¼). Each run begins with a rough one in PBEsol, which in a charged cell gives a BRMIX warning, as it starts from neutral atoms. Every run is a single point at a structure that r²SCAN relaxed in our DFT code, in a cell that a learned potential had quenched. A defect's structure is a minimum from a search about one site. It needn't be the lowest there, nor its charge the stable one. The cell has one defect for about 100 O, and a uniform background cancels any charge. Its O are matched to the perfect film's by the least movement, which also names any vacant site, and a distance from the defect is from the nearest of that site and its H. r²SCAN and LAK are meta-GGAs, and HSE06 is a screened hybrid. A shift is a core electron's binding energy, as XPS sees it, less its element's mean in the perfect cell. An initial-state shift has no hole, and is that of the depth of r²SCAN's 1s level, for the metals too. A shift with the hole comes from the cost in total energy of taking an electron from one atom's O 1s, In 3d, Ga 2p or Zn 2p shell and out of the cell, while the valence electrons relax, without spin, and the atoms and the other core electrons are held. That cost less the 1s level's depth is set against its mean over eight O, or two atoms of that metal, drawn at random from the perfect cell, and the difference is added to the initial-state shift. A defect's cell is aligned with the perfect one on the levels of the half of the atoms that lie furthest from the defect. The atoms described are any hydroxyl's O, the nearest metal to any H on metal and, where electrons are trapped, the nearby metal or pair of metals whose spheres gain most s electrons in r²SCAN. Beside an H, those must also match the metals that hold the electrons in our DFT code. If that leaves no O or no metal, the most changed one is added, which is that within 4 Å whose 1s level the defect moves most, up or down. In, Ga and Zn count as bonded to O within 2.65, 2.35 and 2.5 Å, and to H within 2.45, 2.2 and 2.25, and H to O within 1.3.", "film's_making": "The film is modelled by 7 cubic, periodic and stoichiometric cells of 168 atoms, with no surface and no hydrogen of their own. A learned potential cooled each from a melt, at 10 K/ps from 1,900 to 700 K, at no pressure. 1 more of this film's cells was dropped for beginning to crystallise. r²SCAN relaxed the cells to zero pressure, though a cube keeps a shear stress of about 1 GPa, and aged them: it put a vacancy (neutral, and +2) or a proton at each O, or a hydride beside each metal atom, relaxed, undid that and relaxed again, and kept any form that was over 0.04 eV lower with no O–O or metal–metal bond. A wider search can still find lower ones. A sputtered or ALD film isn't made so, and its structure may differ.", "known_errors": "An initial-state shift can have the wrong sign beside a defect: in our first 450 or so defects, r²SCAN's hole added 0.4 to 1.0 eV at a hydroxyl, and took 0.3 to 1.0 eV from a metal with trapped electrons, 0.2 ± 0.1 from a hydride's metal and 0.1 ± 0.2 from an O beside a vacancy. Beside a charged defect that was alone, with no free carriers, the shifts would be roughly 0.2 eV higher for each positive charge and lower for each negative one, which can be 100% of them, and that isn't added. The few drawn atoms leave the zero of the shifts with a hole unsure by about 0.04 eV, or 8% of a shift of 0.5 eV. In five defects' cells, a cutoff of 600 eV or four k-points moved r²SCAN's shifts by at most 0.01 eV, or 2% of their mean size. Between gases, such shifts were within about 5% of those of PySCF with all electrons, though each metal had only two or three gases. No larger cell was tried, and no second code has repeated a film.", "lab_check": "Against hydroxyls' measured O 1s shifts in eight crystalline hydroxides and oxyhydroxides, r²SCAN's were 14% (0.16 eV) off on average, mostly too small, which passes our bar of 25%. LAK's and HSE06's were 12% off. In amorphous InGaZnO₄, ZnGa₂O₄ and ZnAl₂O₄, seven separations of O 1s from a metal's line, less the same in that metal's own oxide, were 92% (0.23 eV) off in r²SCAN, which misses that bar, though the sources themselves scatter by 0.1 to 0.3 eV. The shifts of metal–metal bonds in GaSe and InSe had the right sign and were 33% too small, but are too few for a test. No shift at a vacancy or a hydride was checked.", "series": "XPS shifts: added H atoms in amorphous In–Ga–Zn oxide (In:Ga:Zn = 3:1:2)", "cell": {"name": "cell 3, site 132", "atoms_with_no_defect": "In36 Ga12 Zn24 O96", "side_Å": 13.04, "film's_density_g/cm³": 6.19}, "charge": "+1", "hydrogen_is": "a hydroxyl", "atoms_within_4_Å_of_the_defect_or_described_below,_by_their_numbers_in_this_cell,_xyz_in_Å": "H 168: 0.00 0.00 0.00; O 81: -0.71 -0.05 -0.69; O 157: 1.16 0.20 1.19; Zn 54: -2.00 1.14 0.22; Zn 52: 1.04 -1.74 1.13; In 21: 0.86 0.09 -2.42; O 105: -0.49 2.72 0.38; In 9: 0.20 1.77 2.24; In 33: -1.41 -2.06 -1.58; O 132: 0.08 -2.96 -0.25; O 126: 2.60 -0.40 -1.44; O 115: -0.41 -2.08 2.47; O 89: -2.26 0.43 2.34; O 102: 0.12 1.96 -2.77; O 85: -0.42 -1.34 -3.18; In 0: 3.11 1.02 1.39; Zn 70: 0.11 3.32 -1.40; O 161: -2.73 -2.54 -0.07; O 129: 2.88 -2.30 0.76; Ga 43: -1.35 -0.81 3.43; Ga 37: 2.98 -2.20 -1.11; O 154: -3.91 0.26 -0.21", "atoms": [{"line": "O 1s of atom 81", "is": "a hydroxyl's O", "neighbours_(and_how_many_O_each_metal_has)": "Zn at 1.97 Å (5 O), In at 2.31 Å (5 O), In at 2.34 Å (5 O); H at 0.998 Å", "from_the_defect_Å": 1.0, "in_the_perfect_film": "Zn at 1.86 Å (3 O), In at 2.17 Å (5 O), In at 2.21 Å (5 O), Zn at 2.35 Å (5 O)", "moved_from_there_Å": 0.21, "initial-state_shift_in_r²SCAN_eV": 0.92, "of_which_the_change_from_the_perfect_film_eV": 1.04, "shift_with_the_hole_eV": {"r²SCAN": 1.47, "LAK": 1.61, "HSE06": 1.48}}, {"line": "Zn 2p of atom 52", "is": "the most changed metal within 4 Å", "neighbours": "O at 1.95, 1.96, 2.00 and 2.08 Å; nearest metal Zn at 2.97 Å", "from_the_defect_Å": 2.32, "in_the_perfect_film": "O at 1.90, 2.03, 2.09, 2.19 and 2.35 Å; nearest metal Ga at 2.98 Å", "moved_from_there_Å": 0.55, "initial-state_shift_in_r²SCAN_eV": 0.45, "of_which_the_change_from_the_perfect_film_eV": 0.43, "shift_with_the_hole_eV": {"r²SCAN": 0.41, "LAK": 0.43, "HSE06": 0.42}}], "other_atoms_within_4_Å": {"columns": "the atom (and its neighbours), its distance from the defect in Å, its initial-state shift in r²SCAN, and the change in that from the perfect film, in eV", "rows": ["O 157 (In2Zn) 1.67 0.31 0.49", "Zn 54 (5 O, was 3 O) 2.31 0.57 -0.16", "In 21 (5 O) 2.57 0.23 0.25", "O 105 (InGaZn2) 2.79 0.05 0.12", "In 9 (5 O) 2.86 0.14 0.15", "In 33 (5 O) 2.96 0.16 0.40", "O 132 (In2Zn2) 2.97 0.20 0.23", "O 126 (In2Ga) 3.00 0.20 0.18", "O 115 (InGaZn2) 3.25 0.69 0.19", "O 89 (In2GaZn, was In2Ga) 3.28 0.84 0.22", "O 102 (InGaZn) 3.39 0.30 0.08", "O 85 (In3) 3.48 -0.12 0.31", "In 0 (5 O) 3.55 0.29 0.23", "Zn 70 (4 O) 3.60 0.32 0.06", "O 161 (In3Zn) 3.73 -0.15 0.23", "O 129 (InGaZn2) 3.76 0.50 0.40", "Ga 43 (4 O) 3.77 0.46 0.12", "Ga 37 (4 O) 3.87 0.37 0.16", "O 154 (In2Zn2, was In2Zn) 3.93 0.42 0.39"]}, "initial-state_shifts_in_r²SCAN_of_the_cell's_95_O_other_than_a_hydroxyl's": {"mean_change_from_the_perfect_film_of_the_11_within_4_Å_eV": 0.26, "greatest_eV": {"here": 0.94, "at_the_same_sites_in_the_perfect_film": 0.96}, "number_over_+0.8_eV": {"here": 3, "at_the_same_sites_in_the_perfect_film": 2}}, "rough_addition_to_the_shifts_beside_the_defect_if_it_were_alone,_with_no_background_or_free_carriers,_as_a_point_charge_in_the_film's_calculated_static_permittivity_eV": 0.18, "mean_seconds_for_one_hole_on_16_vCPUs,_with_the_last_two_starting_from_r²SCAN's_orbitals": {"the start in PBEsol": 216, "r²SCAN": 384, "LAK": 526, "HSE06": 3167}, "run_times": ["r²SCAN ground state, with core levels and field gradients, in VASP, 2 runs (168 to 169 atoms): 530 to 759 s each on 16 vCPUs (AMD EPYC, Intel Xeon).", "single points with a core hole in r²SCAN, then LAK, then HSE06, in VASP, 2 runs (169 atoms): 4,258 to 4,331 s each on 16 vCPUs (AMD EPYC).", "LAK ground state, with core levels and field gradients, in VASP (169 atoms): 984 s on 16 vCPUs (Intel Xeon).", "HSE06 ground state, with core levels and field gradients, in VASP (169 atoms): 3,762 s on 16 vCPUs (AMD EPYC)."]}